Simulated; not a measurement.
{"formula": "Zr2Pt2AlBi", "space_group": "I-42d", "property": "relaxed structure and formation energy", "method": {"name": "r²SCAN", "program": "dft", "known_error": "On alloys and other crystals with few anions or none in our tests, it missed measured formation enthalpies by 0.05 eV per atom and volumes by 1.5% on average. Its competing phases and elements may have used one too. Put on one zero, their energies agreed within 0.13 meV per atom in nine of ten, but about one magnetic run in fifty ended in another state."}, "notes": ["A learned potential took the relaxation's first steps, and DFT finished it. No distortion of lower symmetry was looked for, except any that an order of spins or orbitals brings, so the crystal may be unstable against one.", "The values with spin–orbit coupling rest on a further run, with no atom moved. All the others leave it out. In our tests on four compounds of Pb, formation energies lay 0.12 eV per atom below measured enthalpies on average without the coupling, and 0.03 below with it.", "The hull is built from a list of measured and predicted phases of these elements, in the same method. Most of those were relaxed by a learned potential and then loosely by DFT, which in a few left the potential's cell as it was.", "In our tests the cohesive energies of 22 transition metals missed by 0.4 eV per atom on average, and a compound carries its elements' errors in proportion.", "Without spin–orbit coupling, which lowers free atoms of Tl, Pb, Bi and Po, the cohesive energy is too high.", "Our list of phases has no other structure of this formula, so none was compared.", "In an intermetallic compound, boride, carbide or silicide of a transition metal, the gap in r²SCAN can be too wide as well as too narrow.", "With spin–orbit coupling a gap in r²SCAN is usually too narrow, so it needn't be nearer the real one than the gap without."], "structure": {"cell": {"a": 6.366, "c": 12.704}, "sites": [["Zr", "8c", 0, 0, 0.2454], ["Pt", "8d", 0.2289, 0.25, 0.125], ["Al", "4a", 0, 0, 0], ["Bi", "4b", 0, 0, 0.5]], "relaxed_in": "r²SCAN", "before_relaxation": {"source": "a calculated one from the Open Quantum Materials Database", "space_group": "I-42d", "cell": {"a": 6.391, "c": 12.743}, "sites": [["Zr", "8c", 0, 0, 0.2459], ["Pt", "8d", 0.2283, 0.25, 0.125], ["Al", "4a", 0, 0, 0], ["Bi", "4b", 0, 0, 0.5]]}}, "values": {"formation_energy_eV_per_atom": -1.033, "energy_above_hull_meV_per_atom": 0, "cohesive_energy_eV_per_atom": 5.8, "band_gap_eV": 1.1, "gap_is_direct": true, "least_direct_gap_eV": 1.1, "density_g_per_cm3": 10.43, "volume_Å3_per_atom": 21.45, "magnetic_order": "none", "formation_energy_with_spin_orbit_eV_per_atom": -1.006, "band_gap_with_spin_orbit_eV": 0.97, "least_direct_gap_with_spin_orbit_eV": 0.97, "dimensions_of_bonding": 3, "is_polar": false, "nearest_neighbours_Å": {"Zr–Pt": 2.65, "Pt–Al": 2.68, "Pt–Bi": 2.83}, "neighbours": {"Zr": "4 Pt (2 at 2.65 and 2 at 2.87 Å), 3 Al (1 at 3.12 and 2 at 3.18 Å) and 3 Bi (2 at 3.18 and 1 at 3.23 Å)", "Pt": "4 Zr (2 at 2.65 and 2 at 2.87 Å), 2 Al at 2.68 Å and 2 Bi at 2.83 Å", "Al": "4 Pt at 2.68 Å and 6 Zr (2 at 3.12 and 4 at 3.18 Å)", "Bi": "4 Pt at 2.83 Å and 6 Zr (4 at 3.18 and 2 at 3.23 Å)"}, "lowest_mixture_of_other_formulas": [{"formula": "Pt2ZrAl", "space_group": "P6_3/mmc", "share_of_atoms": 0.333, "formation_energy_eV_per_atom": -1.237, "structure_is_from": "our own calculations"}, {"formula": "ZrBi2", "space_group": "Pnnm", "share_of_atoms": 0.25, "formation_energy_eV_per_atom": -0.353, "structure_is_from": "the Materials Project"}, {"formula": "ZrPtAl", "space_group": "P-62c", "share_of_atoms": 0.25, "formation_energy_eV_per_atom": -1.139, "structure_is_from": "the Materials Project"}, {"formula": "ZrPt", "space_group": "Cmcm", "share_of_atoms": 0.167, "formation_energy_eV_per_atom": -1.207, "structure_is_from": "the Materials Project"}], "energy_above_that_mixture_meV_per_atom": -47}, "notes_on_the_results": {"notes": ["The formation energy is relative to ω-Zr (lower in r²SCAN than its usual form), fcc Pt, fcc Al and rhombohedral Bi.", "The relaxed crystal is itself among the listed phases, one from OQMD.", "No moments survive from a start with parallel spins.", "The band gap is direct, at Γ.", "Spin–orbit coupling changes the gap little, and narrows the direct gaps little on average, so the bands are taken not to be inverted by it."]}, "run_times": {"relaxation_and_ground_state": ["The learned potential PET-MAD, first guess at the structure, which DFT may not use (12 atoms): 10 s on 4 vCPUs (AMD EPYC).", "r²SCAN single point, 3 runs (12 atoms): from 9 s (3×3×3 k-mesh) to 17 s (147 k-points) on 4 vCPUs (AMD EPYC), summing to 41 s.", "r²SCAN relaxation (12 atoms, 32 k-points, 5 steps): 17 s on 4 vCPUs (AMD EPYC).", "r²SCAN single point with band energies, 2 runs (12 atoms, 32 k-points): 11 s (bands at 3 k-points) and 24 s (bands at 39 k-points) on 4 vCPUs (AMD EPYC).", "r²SCAN+SOC single point with band energies, 2 runs (12 atoms, 3×3×3 k-mesh): 15 s (with a search for the band edges over many further k-points) and 18 s (bands at 8 k-points) on 16 vCPUs (AMD EPYC).", "Together these used 16 vCPU-minutes."]}}